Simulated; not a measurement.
{"formula": "In2F3", "space_group": "C2/m", "property": "effective masses", "method": {"name": "r²SCAN without spin–orbit coupling or phonons, as the bare bands' conductivity masses, averaged over each edge's carriers at 300 K", "program": "The DFT code and BoltzTraP2 26.3.1", "known_error": "In our tests against HSE06 with spin–orbit coupling, r²SCAN's mean masses were 8% off for the electrons of 12 semiconductors and 13% off for the holes of nine, which were mostly too light."}, "notes": ["A carrier's mass is the harmonic mean over directions.", "The distance to the next band is the least at one k-point, among the states within 0.1 eV of the edge.", "Coordinates of k are in the reciprocal axes of the conventional cell.", "The remaining notes are on the crystal's structure and ground state.", "The gap of a halide in r²SCAN is typically 25 to 35% too narrow, by our tests."], "values": {"electron_mass_mₑ": 0.65, "electron_masses_by_direction_mₑ": {"at 11° from c": 0.44, "along b": 0.84, "at 11° from the normal to the bc plane": 0.88}, "electron_density_of_states_mass_mₑ": 0.67, "effective_density_of_conduction_states_at_300_K_per_cm3": 1.4e+19, "conduction_bottom_at": "zone-boundary point k = (0, 0, 0.5)", "distance_to_the_next_conduction_band_eV": 2.01, "hole_mass_mₑ": 0.87, "hole_masses_by_direction_mₑ": {"at 12° from c": 0.39, "along b": 1.5, "at 12° from the normal to the bc plane": 4.5}, "hole_density_of_states_mass_mₑ": 1.3, "effective_density_of_valence_states_at_300_K_per_cm3": 3.9e+19, "valence_top_at": "zone-boundary point k = (1, 0, 0)", "distance_to_the_next_valence_band_eV": 2.05}, "structure": {"cell": {"a": 15.227, "b": 4.276, "c": 5.999, "beta": 112.8}, "sites": [["In", "4i", 0.0349, 0, 0.2507], ["In", "4i", 0.2676, 0, 0.7979], ["F", "4i", 0.0874, 0, 0.6434], ["F", "4i", 0.1932, 0, 0.377], ["F", "4i", 0.438, 0, 0.6792]], "relaxed_in": "r²SCAN", "starting_structure": "a calculated one from the Alexandria database"}, "ground_state": {"method": "r²SCAN", "program": "dft", "energy_above_hull_meV_per_atom": 1, "magnetic_order": "none"}, "run_times": {"this_property": ["r²SCAN single point with band energies (10 atoms, 48 k-points, bands at 94 k-points): 11 s on 4 vCPUs (AMD EPYC).", "r²SCAN single point with band energies, 4 runs (10 atoms, 48 k-points): from 9 s (bands at 297 k-points) to 12 s (bands at 320 k-points) on 16 vCPUs (AMD EPYC), summing to 42 s.", "BoltzTraP2, band interpolation and Boltzmann transport (10 atoms, 2 bands, 606 irreducible k-points): 7 s on 4 vCPUs (AMD EPYC).", "Together these used 12 vCPU-minutes."]}}